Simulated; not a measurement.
{"formula": "Ag2IrCl8", "space_group": "C2/m", "property": "magnetic ground state among collinear orders", "method": {"name": "r²SCAN+rVV10", "program": "The DFT code, and the DFT code for spin–orbit coupling, in r²SCAN's locally collinear form", "known_error": "On insulators without a U in our tests, it told rightly whether a magnet has a net moment or is an antiferromagnet in 124 of 135, missed measured ordered moments by 0.4 μB on average, and gave an order to 9 of 22 that really have none. Its competing phases and elements may have used any of our builds. Put on one zero, their energies agreed within 0.13 meV per atom in nine of ten, but about one magnetic run in fifty ended in another state."}, "notes": ["The moments are spins alone, and a site's is that within a sphere whose radius is about 0.4 of its atom's shortest bond. That holds only a third to three quarters of a 4d or 5d ion's spin.", "A label such as Cl1 counts that element's sites, in the structure's order.", "The values with spin–orbit coupling rest on a further run, with no atom moved and the spins started along c. All the others leave it out.", "The ground state's two gaps alone don't show whether spin–orbit coupling has inverted the bands.", "Without a U, the gap in r²SCAN+rVV10 of a compound with moments on an open d shell can be several times too narrow.", "The magnetic orders were compared without spin–orbit coupling, which is strong on Ir, and can change which is lowest."], "caution": "Some of these results are doubtful; see the notes after them.", "values": {"magnetic_order": "ferromagnetic", "kind_of_order_is_decided_in_this_method": false, "net_moment_μB_per_formula_unit": 1.0, "magnetisation_T": 0.041, "site_moments_μB": {"Ir": 0.48, "Cl1": 0.06, "Cl3": 0.04}, "with_spin_orbit": {"sizes_of_spin_moments_μB": {"Ir": 0.35}, "net_spin_moment_μB_per_formula_unit": 0.74}, "without_it_on_the_same_k_points": {"sizes_of_spin_moments_μB": {"Ir": 0.48}, "net_spin_moment_μB_per_formula_unit": 1.0}, "list_of_orders": [{"order": "spins opposed in none of the Ir–Ir pairs at 6.66 Å and half at 6.89 Å", "energy_meV_per_magnetic_atom": -0.1}, {"order": "parallel spins", "energy_meV_per_magnetic_atom": 0}, {"order": "spins opposed in none of the Ir–Ir pairs at 6.66 Å and all at 6.89 Å", "energy_meV_per_magnetic_atom": 0.4}, {"order": "spins opposed in all of the Ir–Ir pairs at 6.66 Å and all at 6.89 Å", "energy_meV_per_magnetic_atom": 1.1}]}, "structure": {"cell": {"a": 10.374, "b": 9.064, "c": 6.66, "beta": 113.41}, "sites": [["Ag", "4i", 0.1536, 0, 0.5791], ["Ir", "2a", 0, 0, 0], ["Cl", "4i", 0.2268, 0, 0.2688], ["Cl", "4i", 0.3963, 0, 0.8693], ["Cl", "8j", 0.0646, 0.178, 0.8048]], "relaxed_in": "r²SCAN+rVV10", "starting_structure": "a calculated one from the Alexandria database"}, "ground_state": {"method": "r²SCAN+rVV10", "program": "The DFT code, and the DFT code for spin–orbit coupling, in r²SCAN's locally collinear form", "energy_above_hull_meV_per_atom": 87}, "notes_on_the_results": {"notes": ["By their coarse meshes of k-points, the list's energies can be several meV off.", "The magnetic order is undecided, since the lowest states are too close to rank with confidence. One of them has opposed spins and no net moment, and the values are for another.", "No state is clearly lower than this one, of those found from 16 collinear starts. The list's distances and energies, per Ir, are from rougher runs with fewer k-points, on the structure relaxed from parallel spins. With the full k-points, and relaxed only where that promised a gain, the best other state lies 0.1 meV per Ir lower. That is so slight that parallel spins are shown by convention. The list leaves out further states, from +1.1 up.", "The two runs' gaps are 0.21 eV with the coupling and 0.07 eV without it. The gap with the coupling is given as it stands, so its difference from the ground state's own gap includes the change of PAW data. The spins' common axis was held where it started, and another may be lower in energy.", "With spin–orbit coupling, Ir's spin density can point many ways within each atom, and r²SCAN has no unique form for that. The run with it takes the locally collinear form, which follows the spin's direction at each point. The gap and Ir's spin can depend strongly on that choice, and on the code. The projected form, which is the DFT code's default and takes only the spin along one axis, tends to give narrower gaps, and the multicollinear form wider ones. None is known to be the most accurate.", "The integral of the spin density's size, whatever its direction, is 1.07 μB per formula unit with the coupling and 1.11 without it."]}}